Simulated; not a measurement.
{"formula": "NaSr2AlP3", "space_group": "C2/m", "property": "lattice thermal conductivity", "of": {"temperature_K": 600}, "method": {"name": "the phonons' Boltzmann equation with three-phonon, four-phonon and isotope scattering, and wave-like tunnelling between branches, on forces from r²SCAN", "program": "The DFT code, phono3py 4.13 and FourPhonon 1.3, with our own scripts for the force constants", "known_error": "In our test of r²SCAN near 300 K on 7 crystals with such strongly damped phonons, it was typically a factor of 1.4 from the measured value, and mostly too low."}, "notes": ["The crystal is taken as perfectly ordered, and any mixing of its elements on one kind of site, as in a solid solution, would usually lower the conductivity, and greatly if their masses differ widely.", "The conductivity is a mean over directions, for the perfect lattice as it is at 0 K, whether or not that survives to this temperature.", "The force constants were fitted to the forces in 70 randomly displaced supercells, with Born charges found by perturbation theory with r²SCAN.", "The strongest bonds set the cubic forces' share, which says little of a loosely held atom.", "The carriers' medians are weighted by the heat that each mode carries, and that of the free path needn't be the product of the other two. These medians follow whichever modes still carry the heat, so more scattering can raise them.", "Branches are counted from the lowest at each wavevector.", "The phonons' mesh has 250 wavevectors, and a listed mode's share of the heat is that of all its equivalent wavevectors together. The modes nearest Γ also stand for the longer waves that the mesh misses, so their shares, and those of the lowest frequencies, depend on the mesh. The four-phonon rates are sampled at random, so the lifetime and share of a mode that is scattered mostly that way can be far off.", "Tunnelling between branches is in the conductivity, and is left out of the shares of the heat and of the medians.", "An element's sites are numbered in the order in which the structure lists them.", "Wavevectors q are in the reciprocal axes of the conventional cell."], "caution": "Some of these results are doubtful; see the notes after them.", "values": {"conductivity_W_per_m_K": 0.74, "conductivity_by_axis_W_per_m_K": {"a": 0.69, "b": 0.8, "c": 0.71}, "principal_conductivities_W_per_m_K": [0.66, 0.76, 0.8], "isotopically_pure_conductivity_W_per_m_K": 0.74, "conductivity_in_100_nm_grains_W_per_m_K": 0.67, "conductivity_by_axis_within_one_100_nm_grain_W_per_m_K": {"a": 0.61, "b": 0.75, "c": 0.62}, "frequency_below_which_heat_is_carried_in_100_nm_grains_cm-1": {"50%": 42, "90%": 218}, "percent_of_heat_by_the_lowest_three_branches_in_100_nm_grains": 65, "lattice_thermal_diffusivity_mm2_per_s": 0.44, "isochoric_heat_capacity_MJ_per_m3_K": 1.69, "heat_carriers": {"median_free_path_nm": 12, "median_speed_km_per_s": 2.8, "median_lifetime_ps": 3.9, "percent_of_heat_capacity_that_carries_half_the_heat": 0.27}, "frequency_below_which_heat_is_carried_cm-1": {"50%": 36, "90%": 200}, "percent_of_heat_by_frequency_cm-1": {"0 to 25": 21, "25 to 50": 46, "50 to 75": 9, "75 to 100": 5, "100 to 125": 3, "125 to 150": 3, "150 to 175": 2, "175 to 200": 2, "200 to 225": 2, "225 to 250": 3, "over 250": 5}, "percent_of_heat_by_branch": {"1": 23, "2": 26, "3": 21, "4": 2, "5": 1, "6": 1, "7 to 84": 25}, "modes_that_carry_the_most_heat": [{"branch": 3, "at": "q = (0, 0, 1/5)", "equivalent_wavevectors": 2, "frequency_cm-1": 34, "speed_km_per_s": 5.4, "lifetime_ps": 8.8, "percent_of_heat": 5.2}, {"branch": 3, "at": "q = (1/5, 0, 0)", "equivalent_wavevectors": 2, "frequency_cm-1": 26, "speed_km_per_s": 4.8, "lifetime_ps": 11, "percent_of_heat": 4.4}, {"branch": 2, "at": "q = (1/5, 0, 0)", "equivalent_wavevectors": 2, "frequency_cm-1": 17, "speed_km_per_s": 3.2, "lifetime_ps": 23, "percent_of_heat": 4.0}, {"branch": 2, "at": "q = (0, 0, 1/5)", "equivalent_wavevectors": 2, "frequency_cm-1": 19, "speed_km_per_s": 3.0, "lifetime_ps": 19, "percent_of_heat": 3.5}, {"branch": 1, "at": "q = (1/5, 0, 0)", "equivalent_wavevectors": 2, "frequency_cm-1": 16, "speed_km_per_s": 3.0, "lifetime_ps": 18, "percent_of_heat": 2.8}, {"branch": 2, "at": "q = (1/5, 1/5, 0)", "equivalent_wavevectors": 4, "frequency_cm-1": 28, "speed_km_per_s": 3.0, "lifetime_ps": 6.9, "percent_of_heat": 2.7}, {"branch": 3, "at": "q = (1/5, 0, −1/5)", "equivalent_wavevectors": 2, "frequency_cm-1": 35, "speed_km_per_s": 5.0, "lifetime_ps": 5.3, "percent_of_heat": 2.6}, {"branch": 1, "at": "q = (0, 1/5, 0)", "equivalent_wavevectors": 2, "frequency_cm-1": 23, "speed_km_per_s": 3.0, "lifetime_ps": 9.5, "percent_of_heat": 2.5}], "heat_capacity_weighted_anharmonic_linewidth_percent_of_frequency": 8.0, "cubic_forces_at_classical_thermal_displacements_percent_of_harmonic": 27, "four_phonon_percent_of_heat_carrying_phonons_scattering": 20, "tunnelling_percent_of_conductivity": 45}, "structure": {"cell": {"a": 13.441, "b": 9.062, "c": 11.541, "beta": 107}, "sites": [["Na", "4g", 0, 0.1967, 0], ["Na", "4i", 0.146, 0, 0.2347], ["Sr", "4e", 0.25, 0.25, 0], ["Sr", "4f", 0.25, 0.25, 0.5], ["Sr", "8j", 0.0297, 0.278, 0.6859], ["Al", "4i", 0.1973, 0, 0.7329], ["Al", "4i", 0.4094, 0, 0.8827], ["P", "4i", 0.0868, 0, 0.5123], ["P", "4i", 0.0896, 0, 0.8618], ["P", "4i", 0.4107, 0, 0.0942], ["P", "4i", 0.4126, 0, 0.4868], ["P", "8j", 0.1839, 0.2959, 0.2279]], "relaxed_in": "r²SCAN", "starting_structure": "a calculated one from the Materials Project"}, "ground_state": {"method": "r²SCAN", "program": "dft", "energy_above_hull_meV_per_atom": 0, "magnetic_order": "none"}, "notes_on_the_results": {"notes": ["The direction of the lowest principal value lies 32° from a.", "The conductivity would be 17% higher without four-phonon scattering, and unchanged in the relaxation-time approximation.", "Our own correction for the longest sound waves, which phono3py's mesh samples poorly, gives 11% of the conductivity.", "The grains' walls are taken to scatter every phonon. The conductivity in grains includes 0.33 W/(m K) of tunnelling, which was calculated again with the walls' scattering added to the modes' widths. The values by axis within one grain include tunnelling.", "Tunnelling isn't calculated again for the mean values without four-phonon scattering and with one isotope of each element, but is held at 0.33 W/(m K).", "By the fitted force constants, the lowest optical mode at Γ is 48 cm⁻¹, with 47% of its kinetic energy on Na (42% on Na2), 36% on Sr (21% on Sr2) and 14% on P; and the lowest mode of the waves that double the cell, at q = (0, 0, 1/2), is 39 cm⁻¹, moving the atoms mostly along a, with 71% of its kinetic energy on Sr (45% on Sr3 and 26% on Sr2), 16% on P (10% on P4) and 12% on Na (11% on Na2). Under 40 cm⁻¹ the fit can be off by tens of cm⁻¹, and can hide a weak instability. A mode can be low because its atoms are heavy, so these shares needn't show which atom is held most loosely.", "At 600 K its phonons are strongly damped. Heat then also shifts their frequencies, which is left out, and can change the value by a third or more.", "A separate calculation of its harmonic spectrum, by frozen waves, found no imaginary mode at its own wavevectors.", "The remaining notes are on the crystal's structure and ground state.", "At its size, the gap in r²SCAN is typically 20 to 40% too narrow, by our tests, and can be under half the real one."]}, "run_times": {"this_property": ["Drawing of randomly displaced supercells: 2 s on 4 vCPUs (AMD EPYC).", "r²SCAN single point, 74 runs: from 11 s (84 atoms, 4 k-points) to 2.5 min (140 atoms, 2×2×2 k-mesh) on 16 vCPUs, summing to 58 min.", "r²SCAN DFPT permittivity and Born charges with their ground state (28 atoms, 72 k-points, further k-points of its own for the field's response): 7.2 min on 16 vCPUs (Intel Xeon).", "phono3py and FourPhonon, phonon Boltzmann transport with three-phonon scattering and randomly sampled four-phonon processes, after a fit of force constants to given forces (28 atoms, 250 three-phonon q-points): 8.2 min on 16 vCPUs (Intel Xeon).", "Together these used 20 vCPU-hours."]}}